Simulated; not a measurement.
{"formula": "LaYMgGa", "space_group": "F-43m", "property": "relaxed structure and formation energy", "method": {"name": "r²SCAN", "program": "dft", "known_error": "On alloys and other crystals with few anions or none in our tests, it missed measured formation enthalpies by 0.05 eV per atom and volumes by 1.5% on average. Its competing phases and elements may have used any of our builds. Put on one zero, their energies agreed within 0.13 meV per atom in nine of ten, but about one magnetic run in fifty ended in another state."}, "notes": ["A learned potential took the relaxation's first steps, and DFT finished it. No distortion of lower symmetry was looked for, except any that an order of spins or orbitals brings, so the crystal may be unstable against one.", "The hull is built from a list of measured and predicted phases of these elements, in the same method. Most of those were relaxed by a learned potential and then loosely by DFT, which in a few left the potential's cell as it was.", "In our tests the cohesive energies of 22 transition metals missed by 0.4 eV per atom on average, and a compound carries its elements' errors in proportion.", "The states at the Fermi level are averaged over about 0.1 eV.", "Our list of phases has no other structure of this formula, so none was compared."], "structure": {"cell": {"a": 7.52}, "sites": [["La", "4a", 0, 0, 0], ["Y", "4b", 0.5, 0.5, 0.5], ["Mg", "4c", 0.25, 0.25, 0.25], ["Ga", "4d", 0.75, 0.75, 0.75]], "relaxed_in": "r²SCAN", "before_relaxation": {"source": "a calculated one from the Alexandria database", "space_group": "F-43m", "cell": {"a": 7.524}, "sites": [["La", "4a", 0, 0, 0], ["Y", "4b", 0.5, 0.5, 0.5], ["Mg", "4c", 0.25, 0.25, 0.25], ["Ga", "4d", 0.75, 0.75, 0.75]]}}, "values": {"formation_energy_eV_per_atom": -0.374, "energy_above_hull_meV_per_atom": 78, "cohesive_energy_eV_per_atom": 3.52, "band_gap_eV": 0.0, "states_at_fermi_level_per_eV_per_atom": 0.66, "unenhanced_sommerfeld_coefficient_mJ_per_K2_per_mol_of_atoms": 1.55, "density_g_per_cm3": 5.03, "volume_Å3_per_atom": 26.57, "magnetic_order": "none", "dimensions_of_bonding": 3, "is_polar": false, "nearest_neighbours_Å": {"La–Ga": 3.26, "Y–Mg": 3.26}, "neighbours": {"La": "4 Ga at 3.26 Å, 4 Mg at 3.26 Å and 6 Y at 3.76 Å", "Y": "4 Mg at 3.26 Å, 4 Ga at 3.26 Å and 6 La at 3.76 Å", "Mg": "4 Y at 3.26 Å and 4 La at 3.26 Å", "Ga": "4 La at 3.26 Å and 4 Y at 3.26 Å"}, "shortest_distances_of_other_pairs_Å": {"Mg–Ga": 3.76}, "lowest_mixture_of_other_formulas": [{"formula": "Y3Ga2", "space_group": "I4/mcm", "share_of_atoms": 0.417, "formation_energy_eV_per_atom": -0.653, "structure_is_from": "the Materials Project"}, {"formula": "LaMg2", "space_group": "Fd-3m", "share_of_atoms": 0.357, "formation_energy_eV_per_atom": -0.15, "structure_is_from": "the Materials Project"}, {"formula": "La5Ga3", "space_group": "P4/ncc", "share_of_atoms": 0.191, "formation_energy_eV_per_atom": -0.557, "structure_is_from": "the Materials Project"}, {"formula": "LaMgGa", "space_group": "P-62m", "share_of_atoms": 0.036, "formation_energy_eV_per_atom": -0.548, "structure_is_from": "the Materials Project"}], "energy_above_that_mixture_meV_per_atom": 78}, "notes_on_the_results": {"notes": ["The formation energy is relative to double hcp La, hcp Y (ferromagnetic in r²SCAN, unlike the real metal; the moments lower that metal by about 40 meV per Y atom), hcp Mg and α-Ga.", "No lower state came from starting with parallel or opposed spins."]}, "run_times": {"relaxation_and_ground_state": ["The learned potential PET-MAD, first guess at the structure, which DFT may not use (4 atoms): 6 s on 4 vCPUs (AMD EPYC).", "r²SCAN single point, 9 runs: from 4 s (4 atoms, 7×7×7 k-mesh, light settings) to 19 s (8 atoms, 256 k-points, spin-polarised, light settings) on 4 vCPUs, summing to 72 s.", "r²SCAN relaxation, 2 runs (4 atoms): 5 s (7×7×7 k-mesh, 3 steps) and 11 s (2,000 k-points, 4 steps) on 4 vCPUs (AMD EPYC).", "r²SCAN single point with band energies (4 atoms, 432 k-points, bands at 83 k-points): 6 s on 4 vCPUs (AMD EPYC).", "Together these used 6.7 vCPU-minutes."]}}